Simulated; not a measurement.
{"formula": "Sr6Nb2O11", "space_group": "P1", "property": "surface energy and band edges", "of": {"face": "(0 1 2)", "terminations": ["O, with NbO at 0.17 Å beneath it as cut", "Sr2O2, with SrO at 0.43 Å beneath it as cut"]}, "method": {"name": "r²SCAN on a slab, with HSE06 for the band edges that are marked so", "program": "dft", "known_error": "We haven't tested such a face's values against measurement."}, "notes": ["The cut breaks 18.5 Sr–O (2.41 to 2.83 Å) and 2.4 Nb–O (1.99 to 2.02 Å) bonds per nm², for the two new faces together.", "The slab's two sides differ, so its energy and stress are their means, and any pair of numbers is in the order of the terminations.", "The slab is bare and stoichiometric. A learned potential (PET-OMat) chose its cut and starting positions, from which r²SCAN relaxed it, with its middle held. A reconstruction may have been missed.", "The remaining notes are on the crystal's structure and ground state.", "In a wide-gap oxide of Ti, V, Nb, Ta, Mo or W, the gap in r²SCAN is typically 0 to 15% below the measured edge of absorption, by our tests."], "caution": "Some of these results are doubtful; see the notes after them.", "values": {"mean_surface_energy_J_per_m2": 0.98, "ionisation_energy_eV": null, "electron_affinity_eV": null, "mean_tensile_surface_stress_averaged_over_directions_N_per_m": 0.6, "outer_atoms_move_out_from_slab_middle_A": [{"O": -0.22}, {"O": {"least": -0.3, "greatest": 0.14}, "Sr": {"least": -0.25, "greatest": -0.03}}]}, "structure": {"cell": {"a": 5.952, "b": 5.962, "c": 19.284, "alpha": 81.7, "beta": 82.42, "gamma": 60.09}, "sites": [["Sr", "1a", 0, 0, 0], ["Sr", "1a", 0.0257, 0.081, 0.8166], ["Sr", "1a", 0.177, 0.2625, 0.402], ["Sr", "1a", 0.2273, 0.3586, 0.2186], ["Sr", "1a", 0.3091, 0.3161, 0.0301], ["Sr", "1a", 0.3882, 0.4441, 0.689], ["Sr", "1a", 0.4734, 0.5877, 0.5004], ["Sr", "1a", 0.5252, 0.6342, 0.3178], ["Sr", "1a", 0.6641, 0.7178, 0.9011], ["Sr", "1a", 0.6924, 0.7954, 0.7183], ["Sr", "1a", 0.8271, 0.8905, 0.5292], ["Sr", "1a", 0.8774, 0.0428, 0.1888], ["Nb", "1a", 0.0281, 0.2454, 0.6093], ["Nb", "1a", 0.342, 0.3997, 0.8596], ["Nb", "1a", 0.6742, 0.6796, 0.1093], ["Nb", "1a", 0.8483, 0.9568, 0.359], ["O", "1a", 0.0065, 0.6797, 0.1093], ["O", "1a", 0.0528, 0.5182, 0.7954], ["O", "1a", 0.0836, 0.0691, 0.2964], ["O", "1a", 0.0968, 0.6719, 0.9236], ["O", "1a", 0.1479, 0.7031, 0.4167], ["O", "1a", 0.1601, 0.0632, 0.529], ["O", "1a", 0.1831, 0.4761, 0.5817], ["O", "1a", 0.2153, 0.1081, 0.6901], ["O", "1a", 0.2337, 0.1548, 0.9126], ["O", "1a", 0.4443, 0.6453, 0.802], ["O", "1a", 0.4863, 0.8041, 0.0288], ["O", "1a", 0.5194, 0.0392, 0.1369], ["O", "1a", 0.5411, 0.5553, 0.1898], ["O", "1a", 0.5443, 0.2005, 0.3047], ["O", "1a", 0.5903, 0.1199, 0.7984], ["O", "1a", 0.6244, 0.8425, 0.422], ["O", "1a", 0.6283, 0.2911, 0.9244], ["O", "1a", 0.6967, 0.5777, 0.6097], ["O", "1a", 0.7522, 0.2404, 0.4214], ["O", "1a", 0.7976, 0.0904, 0.6361], ["O", "1a", 0.9023, 0.32, 0.0817], ["O", "1a", 0.9294, 0.6883, 0.2941]], "relaxed_in": "r²SCAN", "starting_structure": "a calculated one from the Alexandria database", "slab": {"atoms": 190, "thickness_A": 23.6, "surface_cell": {"a": 5.95, "b": 21.04, "gamma": 97.0}}}, "ground_state": {"method": "r²SCAN", "program": "dft", "energy_above_hull_meV_per_atom": 0, "magnetic_order": "none"}, "notes_on_the_results": {"notes": ["Once relaxed, the slab seems to have an electric field inside, which tilts its levels from one face to the other. So its levels are unreliable, and aren't given as values.", "Another cut of this face, which the learned potential puts about as low or lower, wasn't calculated to the end or failed a check."]}, "run_times": {"this_property": ["The learned potential PET-OMat, first guess at the structure, which DFT may not use (38 atoms): 15 s on 4 vCPUs (Intel Xeon).", "The learned potential PET-OMat, screening and relaxations of candidate slabs, 7 runs: from 1.9 min (at most 128 atoms, 1 face) to 14 min (at most 128 atoms, 15 faces) on 16 vCPUs, summing to 42 min.", "r²SCAN single point, 29 runs: from 17 s (38 atoms, 24 k-points) to 12 min (152 atoms, 30 k-points, cell with vacuum) on 16 vCPUs (AMD EPYC), summing to 1.7 h.", "r²SCAN single point (190 atoms, 30 k-points, cell with vacuum): 9.2 min on 32 vCPUs (AMD EPYC).", "r²SCAN relaxation in a fixed cell, 2 runs (3 k-points, cell with vacuum): 75 s (114 atoms, 6 steps) and 3.6 min (190 atoms, 8 steps) on 16 vCPUs (AMD EPYC).", "r²SCAN single point with band energies, 3 runs: from 15 s (38 atoms, 16 k-points, bands at 1 k-point) to 8.8 min (190 atoms, 4 k-points, bands at 14 k-points, cell with vacuum) on 16 vCPUs, summing to 9.4 min.", "HSE06 single point with band energies (38 atoms, 16 k-points, bands at 4 k-points): 71 s on 32 vCPUs (AMD EPYC).", "HSE06 single point (114 atoms, 3 k-points, cell with vacuum): 5.6 min on 16 vCPUs (AMD EPYC).", "Together these used 49 vCPU-hours.", "These runs were for 9 cuts of its faces together."]}}